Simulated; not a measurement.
{"formula": "PdSe", "space_group": "P4_2/mbc", "property": "relaxed structure and ground state", "method": {"name": "PBE", "program": "dft", "in_general": "The crystal is relaxed with density functional theory in a plane-wave PAW code, using PBE, a GGA functional, with spin. DFT starts from a learned potential's guess (PET-MAD or PET-OMat) where that lies near the starting structure, and from the starting structure too where the guess goes far. A few collinear magnetic orders are tried wherever a moment survives, and the relaxation keeps the starting symmetry unless such an order lowers it. All this is at 0 K, for perfectly ordered crystals, without zero-point energy, spin–orbit coupling, a Hubbard U or long-range dispersion forces."}, "structure": {"cell": {"a": 11.766, "c": 7.114}, "sites": [["Pd", "8g", 0.1133, 0.6133, 0.25], ["Pd", "8h", 0.0453, 0.1303, 0], ["Pd", "8h", 0.2304, 0.3576, 0], ["Se", "8g", 0.404, 0.904, 0.25], ["Se", "16i", 0.1107, 0.8232, 0.2233]], "relaxed_in": "PBE", "starting_structure": "a measured one from the Crystallography Open Database", "before_relaxation": {"space_group": "P4_2/mbc", "cell": {"a": 11.565, "c": 6.998}, "sites": [["Pd", "8g", 0.1126, 0.6126, 0.25], ["Pd", "8h", 0.0451, 0.1307, 0], ["Pd", "8h", 0.2318, 0.3578, 0], ["Se", "8g", 0.4033, 0.9033, 0.25], ["Se", "16i", 0.1101, 0.823, 0.2248]]}}, "values": {"volume_Å3_per_atom": 20.52, "density_g_per_cm3": 7.5, "formation_energy_eV_per_atom": -0.331, "band_gap_eV": 0.18, "least_direct_gap_eV": 0.29, "magnetic_order": "none"}, "measured": ["Measured at 153 K: a = 11.565 Å and c = 6.998 Å (Zeitschrift für Kristallographie - New Crystal Structures 216, 485, 2001; COD 8101145). The relaxed volume is 5.2% larger. In the measured cell, the relaxed fractional coordinates put every atom within 0.02 Å of its measured place."], "notes_on_the_results": {"notes": ["Relaxed PdSe: space group P4_2/mbc, 48 atoms in the primitive cell, 20.52 Å³ per atom, 7.50 g/cm³", "Neighbours: Pd1 has 4 Se (2 at 2.47 and 2 at 2.48 Å) [PdSe₄ square, angles 81 to 94°]. Pd2 has 4 Se (2 at 2.49 and 2 at 2.51 Å) [PdSe₄ square, angles 79 to 103°]. Pd3 has 4 Se (2 at 2.44 and 2 at 2.49 Å) [PdSe₄ square, angles 79 to 93°]. Se1 has 4 Pd (2 at 2.44 and 2 at 2.47 Å). Se2 has 4 Pd (1 at 2.48, 2 at 2.49 and 1 at 2.51 Å). The shortest Pd–Pd distance is 3.25 Å.", "Formation energy: −0.331 eV per atom, from fcc Pd (space group Fm-3m) and trigonal Se (space group P3_121).", "Magnetism: no moments survive from a start with parallel spins.", "Band gap (PBE): 0.18 eV, indirect, from Γ to a point near k = (0.42, 0, 0.5). The least direct gap is 0.29 eV, at a point near k = (0, 0, 0.4). Here k is in the reciprocal axes of the conventional cell."]}, "run_times": {"this_calculation": ["The learned potential PET-MAD, first guess at the structure, which DFT may not use (48 atoms): 14 s on 4 vCPUs (AMD EPYC).", "PBE single point, 3 runs (48 atoms): from 2.9 min (16 k-points, light settings) to 6.2 min (16 k-points, spin-polarised, light settings) on 4 vCPUs (Intel Xeon), summing to 13 min.", "PBE single point, 2 runs (48 atoms): 23 s (54 k-points) and 30 s (64 k-points) on 16 vCPUs (AMD EPYC).", "PBE relaxation (48 atoms, 24 k-points, 5 steps): 46 s on 16 vCPUs (AMD EPYC).", "PBE single point with band energies, 3 runs (48 atoms, 24 k-points): from 22 s (bands at 13 k-points) to 32 s (bands at 16 k-points) on 16 vCPUs (AMD EPYC), summing to 83 s.", "Together these used 1.7 vCPU-hours."]}}